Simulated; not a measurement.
{"formula": "Ta2WMo", "space_group": "Fm-3m", "property": "orbital make-up of the electronic states", "method": {"name": "r²SCAN, with Löwdin's projections of the states", "program": "our DFT code", "known_error": "In our tests on 61 crystals, our DFT code and VASP agreed within 0.05 eV on a centre and 1 point on a share nine times in ten, but another choice of orbitals often changes a share by 10 to 60% of itself, and typically moves a centre by 0.1 eV, or by 0.3 for an early metal's d and 0.7 for a metal's p."}, "notes": ["Our DFT code projects the states on free atoms' orbitals, made orthogonal by Löwdin's method, and our own script averages over energy, so counts and shares are approximate.", "A shell's centre is the mean energy of the middle 80% of its filled states, over all its element's atoms, and its marks are the means around their 10% and 90% points. Its count includes its share of the bonds, so a formally empty shell has one too.", "Energies are from the Fermi level, and states are counted down to −17 eV. A shell may have gaps between its marks, so its centre is a mean and needn't be a level. Weight in a distant band can pull a mark far out, and the centre too.", "Densities of states are of both spins, and are converged to about 5%, except beside narrow peaks and in dips. Those at the Fermi level are averaged over about 0.1 eV, so beside a steep edge they take in its tail.", "The rest of the states lies in shells that aren't named, such as most elements' outer s, or in no orbital, as between the atoms. Most metals' empty p shells aren't projected on, so their neighbours' counts and shares take in part of that weight.", "These states are calculated without spin–orbit coupling, which would split Ta 5d and W 5d."], "values": {"filled_shells": {"Ta 5d": {"electrons_per_atom": 3.9, "centre_eV": -2.06, "lower_mark_eV": -4.1, "upper_mark_eV": -0.5}, "W 5d": {"electrons_per_atom": 5.0, "centre_eV": -1.96, "lower_mark_eV": -3.9, "upper_mark_eV": -0.4}, "Mo 4d": {"electrons_per_atom": 5.3, "centre_eV": -1.99, "lower_mark_eV": -4.1, "upper_mark_eV": -0.5}}, "states_at_the_fermi_level_per_eV_per_atom": 0.72, "mean_states_per_eV_per_atom_in_ranges_from_the_fermi_level": {"−1.5 to 0 eV": 1.31, "−0.3 to 0 eV": 0.97, "0 to 0.3 eV": 0.5, "0 to 1.5 eV": 0.39}, "shares_at_the_fermi_level_percent": {"Ta 5d": 32, "W 5d": 27, "Mo 4d": 25, "the rest": 16}, "states_at_the_fermi_level_per_eV_per_atom_of_its_element": {"Ta 5d": 0.46, "W 5d": 0.76, "Mo 4d": 0.73}}, "structure": {"cell": {"a": 6.443}, "sites": [["Ta", "8c", 0.25, 0.25, 0.25], ["W", "4a", 0, 0, 0], ["Mo", "4b", 0.5, 0.5, 0.5]], "relaxed_in": "r²SCAN", "starting_structure": "a calculated one from the Alexandria database"}, "ground_state": {"method": "r²SCAN", "program": "our DFT code", "energy_above_hull_meV_per_atom": 11, "magnetic_order": "none"}, "notes_on_the_results": {"notes": ["Within 1.5 eV of the Fermi level the density of states, per eV and atom and averaged over about 0.1 eV, is highest (1.78) at −0.75 eV. It stays above half of that from −2.28 to −0.08 eV, which reaches beyond those 1.5 eV. Within 1.5 eV of the Fermi level it is lowest (0.18) at +1.40 eV."]}, "run_times": {"this_property": ["Our DFT code, r²SCAN single point with density of states (4 atoms, 10×10×10 k-mesh, 18×18×18 k-mesh for the density of states): 18 s on 4 vCPUs (Intel Xeon)."]}}